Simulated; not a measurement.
{"formula": "MgCrP2O7", "space_group": "C2", "property": "piezoelectric response", "method": {"name": "r²SCAN+U (U = 1 eV on Cr), from the Berry phases and stresses of strained cells, the Born charges and the vibrations at Γ, at 0 K, with those charges from Berry phases, and with the electronic permittivity in HSE06, in its magnetic order", "program": "dft", "known_error": "In our tests of r²SCAN on three crystals like wurtzite, d₃₃ was 2 to 20% from the measured one, and a soft crystal's coefficients, or those whose electrons' and atoms' parts largely cancel, can be much further off; none of those tests was on a magnet."}, "notes": ["Perturbation theory here doesn't take r²SCAN with spin, so the electronic permittivity, on which k² and g rest in part, is HSE06's. In our tests HSE06's electronic permittivity was 5% below the measured one in MnO, and 7 to 25% below PBEsol+U's in four oxides.", "The coefficients are the independent ones of one domain, in Voigt's notation, with x along a and y in the plane of a and b. e is for a held strain, and d for a free crystal. Both change sign in the inverted crystal.", "The remaining notes are on the crystal's structure and ground state.", "In our tests on oxides, the gap in r²SCAN with a U missed measured ones by 0.5 eV on average, and was about as often too wide as too narrow.", "r²SCAN+U can choose the wrong magnetic order, or give one to a crystal that really has none."], "caution": "Some of these results are doubtful; see the notes after them.", "structure": {"cell": {"a": 6.637, "b": 8.337, "c": 4.529, "beta": 105.02}, "sites": [["Mg", "2a", 0, 0, 0], ["Cr", "2a", 0, 0.3773, 0], ["P", "4c", 0.208, 0.677, 0.4098], ["O", "2b", 0, 0.6277, 0.5], ["O", "4c", 0.1268, 0.1865, 0.284], ["O", "4c", 0.1859, 0.8339, 0.2429], ["O", "4c", 0.2372, 0.5343, 0.2115]], "relaxed_in": "r²SCAN+U (U = 1 eV on Cr)", "starting_structure": "a calculated one from the Materials Project"}, "values": {"largest_longitudinal_e_C_per_m2": 0.82, "largest_longitudinal_d_pC_per_N": 6.9, "largest_shear_d_pC_per_N": 18.7, "size_of_hydrostatic_d_pC_per_N": 0.6, "largest_longitudinal_g_mV_m_per_N": 47.5, "largest_thickness_coupling_k2_percent": 2.8, "largest_shear_thickness_coupling_k2_percent": 9.4, "largest_clamped_film_e31f_C_per_m2": 1.52, "largest_harvesting_figure_GPa": 12.3, "e_C_per_m2": {"e14": -0.99, "e16": 0.11, "e21": -0.11, "e22": 0.03, "e23": -0.01, "e25": 0.07, "e34": 0.82, "e36": -0.07}, "d_pC_per_N": {"d14": -12.4, "d16": 8.4, "d21": -0.7, "d22": 0.2, "d23": -0.1, "d25": 1.1, "d34": 10.2, "d36": -6.4}, "elastic_constants_GPa": {"C11": 184, "C12": 55.0, "C13": 82.8, "C22": 236, "C23": 118, "C33": 216, "C44": 95.5, "C55": 76.0, "C66": 47.5, "C15": 16.5, "C25": 30.3, "C35": 40.9, "C46": 23.4}}, "ground_state": {"method": "r²SCAN+U", "program": "dft", "energy_above_hull_meV_per_atom": 25, "magnetic_order": "antiferromagnetic", "kind_of_order_is_decided_in_this_method": false}, "notes_on_the_results": {"notes": ["The longitudinal e is largest in size along (x, y, z) = (−0.36, 0.58, 0.73), at +0.82 C/m². Of that, +0.16 comes from the electrons with the atoms held, and +0.66 from the atoms' shifts, to which the vibration at 64 cm⁻¹ (64% Cr and 29% O, by kinetic energy) gives +0.73.", "A plate's most nearly longitudinal thickness vibration has a coupling k² of up to 2.8%, with the plate's normal along (x, y, z) = (−0.47, 0.57, 0.67). Along it, the static permittivity with the cell held is 16.8, and the stiffness against stretching is 179 GPa. A shear thickness vibration's k² is up to 9.4%, with the normal along (x, y, z) = (−0.61, 0.00, 0.79). Its motion is along (x, y, z) = (0.00, 1.00, 0.00), with an e of 1.07 C/m² in size and a stiffness at zero field of 54.9 GPa. The static permittivity along that normal is 22.6.", "In a film that its substrate holds in the plane, the transverse coefficient e₃₁,f, which is the charge on its faces for a stretch in the plane, is up to 1.52 C/m² in size, with the film's normal along (x, y, z) = (−0.76, 0.36, 0.53). With that normal, e₃₁,f is −1.52 C/m² for a stretch along (x, y, z) = (−0.06, 0.78, −0.62), against −0.01 for one across that. Of the −1.52, −0.18 comes from the electrons with the atoms held, and −1.34 from the atoms' shifts, to which the vibration at 64 cm⁻¹ (64% Cr and 29% O, by kinetic energy) gives −1.22. The harvesting figure e₃₁,f²/ε is up to 12.3 GPa, with the normal along (x, y, z) = (−0.69, 0.44, 0.57), where e₃₁,f is 1.49 C/m² in size and the film's relative permittivity is 20.5.", "In size, the largest longitudinal d is 6.9 pC/N, along (x, y, z) = (−0.54, 0.58, 0.61). The largest voltage coefficient g of a plate with electrodes on its faces, which is d over the free crystal's permittivity, both along its normal, is 47.5 mV m/N, along (x, y, z) = (−0.34, 0.75, 0.57). The largest shear coefficient of any cut is 18.7 pC/N in size, with the field along (x, y, z) = (−0.67, 0.00, 0.74), and the shear in a plane that contains the field. The hydrostatic coefficient, which is the polarisation that an equal pressure on all sides gives, is 0.6 pC/N in size. For a field along the polar axis, in whichever sense gives the larger result, the least of the three principal strain coefficients is −0.2 pC/N. That is no further from zero than its error of 0.8 pC/N, so its sign isn't settled.", "For comparison, the crystal was relaxed again and calculated wholly in PBEsol, with a U of 2.8 eV on Cr. Its volume there is 0.4% larger. Its gap on the k-mesh is then 2.41 eV. That gives a largest longitudinal e of 0.76 C/m² and d of 7.4 pC/N. That relaxation, and any run in PBEsol with phonons or Berry phases, count in this record's times, but not in its values.", "The remaining notes are on the crystal's structure and ground state.", "Another structure of this formula, one from the Materials Project in space group P-1, lies 14 meV per atom below the crystal.", "The magnetic order is undecided, since the lowest states are too close to rank with confidence."]}, "run_times": {"this_property": ["r²SCAN+U finite-difference Γ-point phonons with their ground state (22 atoms, 60 k-points, spin-polarised): 4.2 min on 16 vCPUs (AMD EPYC).", "r²SCAN+U single point with Berry-phase polarisation, 6 runs (22 atoms, 5×5×5 k-mesh, spin-polarised): 13 to 42 s each on 16 vCPUs, summing to 2.6 min.", "r²SCAN+U single point with Berry-phase polarisation, 37 runs (22 atoms, spin-polarised): from 29 s (4×4×4 k-mesh) to 3.4 min (5×5×5 k-mesh) on 4 vCPUs, summing to 53 min.", "r²SCAN+U single point with Berry-phase polarisation, 3 runs (22 atoms, 5×5×5 k-mesh, spin-polarised): 4 s each on one H100 GPU, summing to 13 s.", "HSE06 single point (22 atoms, 18 k-points, spin-polarised): 1.9 min on 16 vCPUs (AMD EPYC).", "HSE06 DFPT permittivity and Born charges with their ground state (22 atoms, 18 k-points, further k-points of its own for the field's response, spin-polarised): 2.3 min on 32 vCPUs (AMD EPYC).", "PBEsol+U single point, 5 runs (22 atoms, spin-polarised): from 5 s (24 k-points, light settings) to 43 s (36 k-points) on 4 vCPUs, summing to 1.9 min.", "PBEsol+U search for the lowest filling of the orbitals, 2 runs (22 atoms, 12 k-points, spin-polarised, light settings): 8 s each on 4 vCPUs.", "PBEsol+U relaxation (22 atoms, 36 k-points, spin-polarised, 6 steps): 28 s on 4 vCPUs (Intel Xeon Platinum 8375C).", "PBEsol+U single point with band energies, 3 runs (22 atoms, 144 k-points, spin-polarised): from 52 s (bands at 25 k-points) to 5.5 min (bands at 106 k-points) on 4 vCPUs (Intel Xeon), summing to 8.0 min.", "PBEsol+U DFPT Γ-point phonons, permittivity and Born charges with their ground state (22 atoms, 60 k-points, further k-points of its own for the field's response, spin-polarised): 81 s on 16 vCPUs (AMD EPYC).", "PBEsol+U single point with Berry-phase polarisation, 9 runs (22 atoms, 4×4×4 k-mesh, spin-polarised): 14 to 38 s each on 4 vCPUs, summing to 3.7 min.", "Together these used 8.4 vCPU-hours and 13 s of an H100."]}}